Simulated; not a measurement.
{"formula": "CsCa(CO3)F", "space_group": "P-62m", "property": "electric field gradients and quadrupole couplings", "method": {"name": "r²SCAN", "program": "dft", "known_error": "In our tests on 74 crystals, 83 quadrupole couplings of various elements lay typically 10% from the measured ones, and within 25% four times in five, though small ones can be far off."}, "notes": ["The gradients are for atoms at rest. Vzz is the tensor's principal value of largest size. A coupling is the size of eQVzz/h, for the isotope's tabulated quadrupole moment Q (Stone, IAEA, INDC(NDS)-0833, 2021). A site's number counts its element's sites in the structure's order.", "The remaining notes are on the crystal's structure and ground state.", "The gap in r²SCAN is typically 20 to 30% too narrow, by our tests."], "caution": "Some of these results are doubtful; see the notes after them.", "values": {"sites": {"Cs": {"Vzz_1e21_V_per_m2": 5.33, "asymmetry": 0.78, "isotope": "133Cs", "quadrupole_coupling_size_MHz": 0.442, "highest_NQR_line_MHz": 0.089}, "Ca": {"Vzz_1e21_V_per_m2": -1.21, "asymmetry": 0.39, "isotope": "43Ca", "quadrupole_coupling_size_MHz": 1.19, "highest_NQR_line_MHz": 0.252}, "C1": {"Vzz_1e21_V_per_m2": 2.78, "asymmetry": 0.0}, "C2": {"Vzz_1e21_V_per_m2": 3.0, "asymmetry": 0.0}, "O1": {"Vzz_1e21_V_per_m2": -12.8, "asymmetry": 0.92, "Vzz_axis": "at right angles to c", "isotope": "17O", "quadrupole_coupling_size_MHz": 7.92, "highest_NQR_line_MHz": 2.12}, "O2": {"Vzz_1e21_V_per_m2": 11.3, "asymmetry": 0.75, "Vzz_axis": "at right angles to c (towards a neighbouring C)", "isotope": "17O", "quadrupole_coupling_size_MHz": 6.99, "highest_NQR_line_MHz": 1.93}, "F": {"Vzz_1e21_V_per_m2": 1.84, "asymmetry": 0.15}}}, "structure": {"cell": {"a": 9.282, "c": 4.549}, "sites": [["Cs", "3f", 0.279, 0, 0], ["Ca", "3g", 0.6135, 0, 0.5], ["C", "1b", 0, 0, 0.5], ["C", "2d", "1/3", "2/3", 0.5], ["O", "3g", 0.8614, 0, 0.5], ["O", "6k", 0.2068, 0.5183, 0.5], ["F", "3f", 0.6158, 0, 0]], "relaxed_in": "r²SCAN", "starting_structure": "a measured one from the Crystallography Open Database"}, "ground_state": {"method": "r²SCAN", "program": "dft", "energy_above_hull_meV_per_atom": 0, "magnetic_order": "none"}, "notes_on_the_results": {"notes": ["By Löwdin's projections, O1's p orbital along the axis of Vzz holds 1.81 electrons, and the two across it 1.52 each on average; O2's p orbital along the axis of Vzz holds 1.42 electrons, and the two across it 1.72 each on average. These counts move charge from anions to cations, so they compare only between sites with like neighbours, and to about 0.03 electron. In our tests such counts followed large changes of a gradient, but not always those of about 10%.", "Where the asymmetry is near 1, Vzz's sign and axis say little."]}, "run_times": {"this_property": ["r²SCAN single point with electric field gradients (21 atoms, 128 k-points): 22 s on 4 vCPUs (AMD EPYC).", "r²SCAN single point (21 atoms, 128 k-points): 31 s on 4 vCPUs (AMD EPYC).", "Together these used 3.5 vCPU-minutes."]}}